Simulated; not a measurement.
{"formula": "C10H5Cl4NS2", "space_group": "P2_1", "property": "spin–orbit splittings at the band edges", "method": {"name": "r²SCAN with spin–orbit coupling", "program": "dft", "known_error": "In our tests on 11 semiconductors with no atom heavier than tellurium, r²SCAN's split-off energies were typically 5% under the measured ones (in Carrier and Wei, arXiv:cond-mat/0403409), while its gaps are usually too narrow, and its spin splittings have had only one test against measurement (Sakano et al., arXiv:1205.3005)."}, "notes": ["The bands, and so the gap, were made self-consistent with spin–orbit coupling, with no atom moved.", "Coordinates of k are in the reciprocal axes of the conventional cell.", "The remaining notes are on the crystal's structure and ground state.", "In a crystal of molecules, the gap in r²SCAN+rVV10 was typically 35 to 45% narrower than by G₀W₀ in our tests."], "values": {"r²SCAN_gap_without_the_coupling_eV": 2.76, "r²SCAN_gap_with_the_coupling_eV": 2.76, "valence_top_at": "zone-boundary point k = (0.5, 0, 0)", "conduction_bottom_at": "near k = (0.5, 0.44, 0)", "valence_spin_splitting_meV": 0, "valence_spin_splitting_coefficient_α_eV_Å": "under 0.05", "conduction_spin_splitting_meV": 0}, "structure": {"cell": {"a": 10.168, "b": 6.011, "c": 10.559, "beta": 101.89}, "sites": [["C", "2a", 0.0636, 0, 0.37], ["C", "2a", 0.0686, 0.491, 0.7166], ["C", "2a", 0.1179, 0.8149, 0.4427], ["C", "2a", 0.1382, 0.1972, 0.382], ["C", "2a", 0.1472, 0.3028, 0.7471], ["C", "2a", 0.2407, 0.6408, 0.8502], ["C", "2a", 0.2431, 0.8255, 0.5247], ["C", "2a", 0.2631, 0.2104, 0.4643], ["C", "2a", 0.2585, 0.8753, 0.0779], ["C", "2a", 0.3146, 0.0237, 0.535], ["H", "2a", 0.0617, 0.6609, 0.4369], ["H", "2a", 0.0974, 0.3397, 0.3242], ["H", "2a", 0.1261, 0.133, 0.7154], ["H", "2a", 0.2844, 0.6825, 0.5817], ["H", "2a", 0.3215, 0.362, 0.4719], ["N", "2a", 0.1238, 0.6818, 0.7754], ["S", "2a", 0.2915, 0.3669, 0.8523], ["S", "2a", 0.3453, 0.8351, 0.9437], ["Cl", "2a", 0.1003, 1.009, 0.0304], ["Cl", "2a", 0.2328, 0.618, 0.1538], ["Cl", "2a", 0.3695, 0.0494, 0.1871], ["Cl", "2a", 0.47, 0.0395, 0.6399]], "relaxed_in": "r²SCAN+rVV10", "starting_structure": "a measured one from the Crystallography Open Database"}, "ground_state": {"method": "r²SCAN+rVV10", "program": "dft", "energy_above_hull_meV_per_atom": 298, "magnetic_order": "none"}, "notes_on_the_results": {"notes": ["Without the coupling, neither edge is a threefold level that lies clear of the other bands, so no split-off energy is given.", "Spins at the valence edge: the band's two branches lie within 1 meV of each other. Near the zone-boundary point k = (0.5, 0, 0) they have no splitting that is linear in k, or one with a coefficient under 0.05 eV Å. The fit gives about 0.008, which is too small to be resolved here.", "Spins at the conduction edge: the band's two branches lie within 1 meV of each other. The edge lies 0.065 Å⁻¹ from the zone-boundary point k = (0.5, 0.5, 0), where time reversal makes them meet, and 8.4 meV lower than the band there. That is more than the splitting, so the edge has been moved by something else, and no linear coefficient describes it.", "The remaining notes are on the crystal's structure and ground state.", "Its volume ends 6% smaller than in the measured structure from which it began. The calculation leaves out thermal and zero-point expansion."]}, "run_times": {"this_property": ["r²SCAN single point, 2 runs (44 atoms): 17 s (18 k-points) and 24 s (60 k-points) on 16 vCPUs (Intel Xeon).", "r²SCAN single point with band energies, 3 runs (44 atoms, 18 k-points): from 26 s (bands at 47 k-points) to 32 s (bands at 38 k-points) on 16 vCPUs (Intel Xeon), summing to 88 s.", "r²SCAN+SOC single point with band energies (44 atoms, 18 k-points, with a search for the band edges over many further k-points): 3.5 min on 16 vCPUs (Intel Xeon).", "Together these used 91 vCPU-minutes."]}}